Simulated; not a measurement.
{"material": "amorphous SiO₂/largely crystalline HfO₂ with an oxide layer of 75% Ge and 25% Ta", "family": "dipole layers between amorphous silica and largely crystalline hafnia", "design": {"dopant": "Ta", "codopant": "Ge", "share": 75}, "added_cations_1e14_per_cm2": {"Ge": 5.44, "Ta": 1.81}, "method": "Learned potentials made this structure. NEP89 quenched the two films, and PET-MAD relaxed them, and then, with every mass set to 25 u, melted the middle of the stack at 5000 K, held it at 3200 K for 4.5 ps, cooled it to 1400 K in 9 ps and then to 100 K, and relaxed it. r²SCAN at 500 eV (PAW, Γ point, dipole correction) then relaxed it for up to 12 steps, towards 0.12 eV/Å. Atoms tagged 0 stayed where the potentials put them, and those tagged 2 moved as one body. The undoped stacks' and crystalline oxides' values were calculated beforehand in the DFT code, with the same PAW files. A threshold shift is the vacuum step of a blank, which is the same stack with a layer of HfO₂, less this stack's.", "check_against_measurements": "This method missed its check: for six elements, differences between mean shifts were 0.32 V off, where 0.25 was allowed and predicting no change gives 0.44. That supports a large change's direction, and not its size. The other quantities are unchecked. No measured shift was compared for Ge.", "limits": "There is no silicon channel, gate metal or fixed charge, and the layer was put at the interface by hand. The potentials have no explicit long-range electrostatics. PET-MAD's energies favour large dipoles more than r²SCAN's do, so it probably exaggerates differences between layers. The slab's free faces can set its gap. The melt's height is fixed by an assumed volume for each oxide, which the added thickness mostly repeats.", "note": "This is one small glass. Its step scatters from glass to glass by 0.6 to 1.2 V, depending on the layer, so only the mean of many is a prediction. A state's shares are as the DFT code divides it among the atoms, and another division would give other shares.", "zero_of_the_shifts": "The blank only adds HfO₂ to HfO₂, which should shift nothing, yet its vacuum step lies 0.26 ± 0.05 V from that of the stack with no layer, for an unknown cause. So the zero of these shifts is unsure by about that much, and those from the blank were mostly more negative than the measured ones. This layer's mean shift is negative from the blank and positive from the stack with no layer, so the calculation doesn't show which way it moves a threshold.", "threshold_shift_of_all_cells_V": {"mean": -0.209, "standard_error": 0.072, "cells": 126, "mean_from_the_stack_with_no_layer": 0.06}, "r2SCAN": {"vacuum_step_hafnia_less_silica_eV": -1.083, "slab_gap_eV": 3.573, "highest_filled_state_shares": {"Si": 0.0, "O": 0.95, "Hf": 0.05, "Ta": 0.0, "Ge": 0.0}, "lowest_empty_state_shares": {"Si": 0.01, "O": 0.48, "Hf": 0.18, "Ta": 0.16, "Ge": 0.18}, "threshold_shift_V": 0.122, "largest_force_left_eV_per_angstrom": 0.061, "dopants": {"Ge": {"effective_coordination_number": 4.11, "oxygen_bond_angstrom": 1.764, "share_of_its_oxygens_on_Si": 0.32, "share_of_its_oxygens_on_Hf": 0.5}, "Ta": {"effective_coordination_number": 5.25, "oxygen_bond_angstrom": 1.949, "share_of_its_oxygens_on_Si": 0.09, "share_of_its_oxygens_on_Hf": 0.82}}, "Si_O_Si_bridges": 43, "oxygens_on_one_Si": 10, "O_O_bonds": 0}, "structure_from_the_learned_potentials": {"cell_angstrom": [10.5, 10.5, 29.0], "elements": "Si O Si O O Si Si O Si O O O O Si O Si O O O O Si O Si O O Si Si Si O O O O Si O O Si O O O Si O O O Si O Si O O O O O O O Si Si O O O O O O O Si Si Si O Si O O Si O O Hf Hf Hf Hf Hf O O O Hf Hf O Hf Hf O O O O O O Hf O O O O O O Hf Hf O Hf O O O O O O Hf O O O Hf O Hf O Hf Hf O O O O O Hf O Hf O O O O O Hf Hf O Hf Hf O O O O O O O O O Ta O O O O O O O O O Ge O O Ta Ge O Ge O Ge O O Ge Ge O", "tags": "1111001010010000000001011110000101010010101000101011001100011111111100112221222221112211211212121111121211121212221211212212121212211221211121221111111111111111111111111", "positions_angstrom": [[6.81, 4.729, 8.935], [2.174, 0.754, 13.292], [10.182, 2.155, 13.507], [9.117, 6.557, 11.028], [0.617, 8.298, 5.628], [5.634, 7.336, 8.309], [4.072, 3.473, 10.271], [6.863, 6.361, 8.759], [9.913, 7.954, 11.137], [8.092, 10.269, 7.705], [0.619, 5.64, 5.764], [4.942, 7.995, 9.642], [3.835, 1.949, 5.138], [0.667, 4.243, 6.594], [4.625, 6.351, 7.483], [8.202, 0.136, 6.11], [4.425, 3.103, 7.38], [7.179, 9.641, 5.298], [0.771, 4.534, 8.193], [8.822, 2.155, 8.339], [4.677, 1.736, 8.218], [5.341, 4.282, 9.562], [8.435, 2.931, 6.972], [2.429, 8.715, 9.486], [6.396, 3.186, 13.198], [1.858, 6.673, 11.913], [3.425, 10.339, 12.872], [1.352, 7.004, 6.224], [7.817, 1.752, 5.987], [5.42, 7.312, 5.137], [9.778, 3.491, 6.272], [10.309, 8.386, 9.635], [3.579, 0.453, 5.781], [0.706, 3.425, 13.372], [2.006, 3.444, 6.162], [3.659, 8.489, 10.497], [9.753, 10.49, 5.63], [1.272, 7.04, 7.858], [3.353, 7.356, 11.688], [5.799, 8.831, 5.703], [0.073, 1.133, 14.749], [2.869, 7.014, 5.676], [9.756, 1.28, 12.198], [7.788, 0.97, 8.753], [6.238, 1.427, 8.542], [0.658, 9.84, 6.126], [7.852, 4.385, 10.111], [2.009, 0.063, 5.572], [1.513, 6.05, 10.461], [0.725, 9.852, 7.735], [8.063, 0.564, 10.278], [9.087, 9.164, 11.767], [3.978, 0.544, 7.359], [3.627, 3.347, 5.984], [7.736, 3.856, 13.808], [3.784, 9.852, 11.354], [5.976, 8.555, 7.296], [4.214, 4.76, 5.385], [7.401, 4.099, 7.495], [2.086, 5.853, 13.287], [7.226, 4.683, 15.128], [4.108, 1.944, 9.713], [8.976, 4.947, 11.116], [1.155, 4.621, 9.762], [8.592, 0.198, 11.76], [4.059, 3.573, 11.874], [1.065, 8.499, 8.658], [8.505, 4.678, 12.642], [4.566, 9.791, 5.22], [4.319, 6.324, 5.88], [0.713, 7.801, 12.108], [2.572, 3.879, 9.83], [6.854, 4.359, 22.331], [9.442, 2.605, 23.43], [4.191, 9.608, 23.423], [1.629, 4.227, 17.579], [9.444, 9.605, 23.427], [8.295, 0.859, 23.855], [5.445, 6.106, 21.847], [2.723, 6.108, 22.042], [1.608, 4.358, 22.334], [7.932, 6.206, 19.297], [4.517, 1.036, 19.02], [9.361, 2.662, 19.914], [9.441, 6.104, 23.429], [5.485, 4.361, 23.806], [6.67, 4.699, 20.275], [6.627, 5.424, 17.843], [0.235, 7.86, 23.796], [0.095, 2.813, 18.309], [1.502, 4.677, 19.627], [1.608, 7.859, 22.326], [7.619, 2.72, 19.104], [8.293, 4.358, 23.858], [9.364, 6.182, 17.853], [0.234, 4.354, 23.804], [3.716, 6.62, 18.622], [6.761, 9.459, 18.023], [1.76, 10.445, 15.17], [2.59, 0.567, 18.433], [3.778, 9.248, 18.658], [6.857, 7.853, 22.328], [4.818, 5.527, 13.808], [2.721, 2.61, 22.046], [6.587, 0.76, 20.326], [1.144, 0.944, 16.931], [6.386, 7.594, 20.05], [0.196, 2.6, 21.848], [5.721, 2.545, 19.625], [7.975, 6.104, 22.036], [1.411, 7.832, 20.281], [5.442, 2.616, 21.847], [6.858, 0.858, 22.328], [2.72, 9.609, 22.035], [0.027, 9.542, 19.799], [5.484, 0.86, 23.795], [5.616, 9.68, 19.553], [4.936, 5.712, 19.876], [8.295, 7.851, 23.855], [9.259, 4.857, 20.04], [7.97, 2.61, 22.041], [3.044, 7.862, 23.853], [3.699, 7.73, 16.1], [4.191, 2.61, 23.432], [10.354, 4.185, 10.655], [1.605, 0.858, 22.328], [1.357, 9.309, 18.218], [3.044, 0.857, 23.854], [9.289, 7.856, 19.765], [0.193, 9.609, 21.842], [5.485, 7.859, 23.799], [4.06, 7.305, 14.178], [10.16, 7.24, 16.249], [3.044, 4.362, 23.863], [4.193, 6.109, 23.432], [0.304, 6.254, 19.642], [5.444, 9.604, 21.84], [1.055, 8.656, 15.758], [1.635, 0.646, 20.14], [4.252, 3.95, 19.72], [0.2, 6.104, 21.849], [8.402, 3.053, 16.795], [0.235, 0.853, 23.802], [7.967, 9.606, 22.046], [7.399, 0.202, 12.824], [9.958, 1.981, 16.602], [8.981, 0.384, 16.978], [5.623, 2.9, 17.089], [0.435, 3.588, 15.983], [2.96, 2.751, 17.548], [6.652, 10.496, 15.463], [3.014, 9.06, 13.844], [2.345, 5.044, 15.809], [8.789, 2.687, 14.204], [4.795, 0.513, 13.425], [1.106, 4.755, 14.558], [3.948, 2.975, 14.689], [8.509, 8.296, 16.042], [2.74, 7.891, 17.685], [4.797, 3.848, 13.419], [10.305, 5.935, 14.824], [6.176, 10.041, 13.856], [9.449, 0.682, 19.902], [7.005, 4.07, 16.775], [1.255, 6.574, 17.697], [5.689, 8.352, 13.796], [4.13, 2.288, 16.27], [7.723, 9.734, 16.612], [3.546, 0.604, 16.182]]}, "structure_after_r2SCAN": {"cell_angstrom": [10.5, 10.5, 29.0], "elements": "Si O Si O O Si Si O Si O O O O Si O Si O O O O Si O Si O O Si Si Si O O O O Si O O Si O O O Si O O O Si O Si O O O O O O O Si Si O O O O O O O Si Si Si O Si O O Si O O Hf Hf Hf Hf Hf O O O Hf Hf O Hf Hf O O O O O O Hf O O O O O O Hf Hf O Hf O O O O O O Hf O O O Hf O Hf O Hf Hf O O O O O Hf O Hf O O O O O Hf Hf O Hf Hf O O O O O O O O O Ta O O O O O O O O O Ge O O Ta Ge O Ge O Ge O O Ge Ge O", "tags": "1111001010010000000001011110000101010010101000101011001100011111111100112221222221112211211212121111121211121212221211212212121212211221211121221111111111111111111111111", "positions_angstrom": [[6.846, 4.733, 8.938], [2.389, 0.766, 13.173], [10.433, 2.088, 13.326], [9.177, 6.592, 10.933], [0.617, 8.298, 5.628], [5.634, 7.336, 8.309], [4.12, 3.457, 10.258], [6.863, 6.361, 8.759], [9.994, 7.957, 11.139], [8.092, 10.269, 7.705], [0.619, 5.64, 5.764], [5.012, 8.002, 9.64], [3.835, 1.949, 5.138], [0.667, 4.243, 6.594], [4.625, 6.351, 7.483], [8.202, 0.136, 6.11], [4.425, 3.103, 7.38], [7.179, 9.641, 5.298], [0.771, 4.534, 8.193], [8.822, 2.155, 8.339], [4.677, 1.736, 8.218], [5.395, 4.254, 9.56], [8.435, 2.931, 6.972], [2.512, 8.735, 9.396], [6.635, 3.134, 12.951], [1.948, 6.664, 11.851], [3.65, 10.388, 12.738], [1.352, 7.004, 6.224], [7.817, 1.752, 5.987], [5.42, 7.312, 5.137], [9.778, 3.491, 6.272], [10.404, 8.448, 9.668], [3.579, 0.453, 5.781], [0.982, 3.324, 13.178], [2.006, 3.444, 6.162], [3.719, 8.53, 10.427], [9.753, 10.49, 5.63], [1.272, 7.04, 7.858], [3.42, 7.404, 11.62], [5.799, 8.831, 5.703], [0.262, 1.024, 14.553], [2.869, 7.014, 5.676], [9.996, 1.24, 12.0], [7.788, 0.97, 8.753], [6.238, 1.427, 8.542], [0.658, 9.84, 6.126], [7.924, 4.406, 10.084], [2.009, 0.063, 5.572], [1.572, 6.11, 10.38], [0.725, 9.852, 7.735], [8.092, 0.532, 10.263], [9.16, 9.153, 11.778], [3.978, 0.544, 7.359], [3.627, 3.347, 5.984], [7.934, 3.795, 13.662], [3.913, 9.912, 11.207], [5.976, 8.555, 7.296], [4.214, 4.76, 5.385], [7.401, 4.099, 7.495], [2.282, 5.767, 13.136], [7.322, 4.519, 14.996], [4.09, 1.932, 9.697], [9.057, 4.988, 11.064], [1.219, 4.653, 9.736], [8.754, 0.211, 11.699], [4.142, 3.476, 11.853], [1.11, 8.51, 8.641], [8.644, 4.772, 12.6], [4.566, 9.791, 5.22], [4.319, 6.324, 5.88], [0.785, 7.759, 12.119], [2.646, 3.943, 9.82], [7.173, 4.132, 22.057], [9.76, 2.379, 23.156], [4.51, 9.382, 23.149], [1.981, 4.027, 17.373], [9.762, 9.379, 23.153], [8.614, 0.633, 23.581], [5.764, 5.88, 21.573], [3.042, 5.881, 21.768], [1.926, 4.132, 22.06], [8.246, 6.017, 19.099], [4.822, 0.788, 18.772], [9.661, 2.47, 19.696], [9.76, 5.878, 23.155], [5.804, 4.135, 23.532], [6.998, 4.452, 20.033], [6.788, 5.253, 17.704], [0.554, 7.634, 23.522], [0.412, 2.65, 18.108], [1.836, 4.488, 19.413], [1.927, 7.633, 22.052], [7.939, 2.507, 18.84], [8.612, 4.132, 23.584], [9.539, 6.056, 17.58], [0.553, 4.128, 23.53], [3.954, 6.353, 18.314], [7.119, 9.192, 17.826], [1.96, 10.312, 14.979], [2.895, 0.344, 18.186], [4.092, 9.01, 18.355], [7.176, 7.627, 22.054], [5.076, 5.5, 13.55], [3.039, 2.384, 21.772], [6.906, 0.53, 20.048], [1.384, 0.76, 16.729], [6.695, 7.388, 19.81], [0.515, 2.374, 21.574], [6.039, 2.313, 19.359], [8.294, 5.878, 21.762], [1.741, 7.629, 20.012], [5.761, 2.39, 21.573], [7.177, 0.632, 22.054], [3.039, 9.383, 21.761], [0.331, 9.334, 19.542], [5.803, 0.634, 23.521], [5.916, 9.454, 19.308], [5.279, 5.49, 19.53], [8.613, 7.625, 23.581], [9.592, 4.65, 19.771], [8.289, 2.384, 21.767], [3.363, 7.636, 23.579], [4.026, 7.558, 15.816], [4.51, 2.384, 23.158], [10.438, 4.222, 10.645], [1.924, 0.632, 22.054], [1.661, 9.106, 17.962], [3.363, 0.63, 23.58], [9.614, 7.644, 19.565], [0.512, 9.383, 21.568], [5.804, 7.632, 23.525], [4.346, 7.289, 13.877], [10.415, 7.094, 16.027], [3.363, 4.135, 23.589], [4.512, 5.883, 23.158], [0.631, 6.058, 19.397], [5.762, 9.378, 21.566], [1.379, 8.453, 15.539], [1.958, 0.422, 19.89], [4.585, 3.742, 19.436], [0.519, 5.877, 21.575], [8.762, 3.079, 16.584], [0.553, 0.627, 23.528], [8.286, 9.379, 21.772], [7.68, 0.33, 12.873], [10.226, 1.87, 16.417], [9.136, 0.346, 16.724], [5.954, 2.639, 16.947], [0.786, 3.404, 15.776], [3.275, 2.53, 17.344], [6.73, 10.32, 15.371], [3.292, 9.082, 13.691], [2.651, 4.886, 15.624], [9.042, 2.666, 13.983], [5.047, 0.54, 13.229], [1.39, 4.613, 14.389], [4.309, 2.924, 14.605], [8.843, 8.265, 15.726], [3.029, 7.675, 17.388], [5.057, 3.796, 13.286], [10.556, 5.75, 14.658], [6.388, 10.034, 13.694], [9.786, 0.488, 19.636], [7.25, 3.902, 16.645], [1.478, 6.402, 17.452], [5.95, 8.351, 13.453], [4.458, 2.068, 16.09], [7.964, 9.604, 16.382], [3.806, 0.42, 15.949]]}, "run_times": ["melt and quench of 2 cells with the learned potential PET-MAD, 64 runs (169 atoms): 2,138 to 6,758 s each on 4 vCPUs (AMD EPYC, Intel Xeon).", "r²SCAN relaxation, 127 runs (169 atoms): 109 to 902 s each on 16 vCPUs (AMD EPYC, Intel Xeon).", "HSE06 single point, 4 runs (169 atoms): 449 to 876 s each on 16 vCPUs (AMD EPYC, Intel Xeon)."]}